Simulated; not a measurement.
{"formula": "FeIn(BO3)2", "space_group": "R-3", "property": "infrared spectrum", "method": {"name": "r²SCAN+U (U = 2.5 eV on Fe), from the harmonic vibrations at Γ and the Born charges, with those charges from Berry phases, and with the electronic permittivity in HSE06", "program": "dft", "known_error": "In our tests of r²SCAN on 200 measured infrared and Raman lines of 41 crystals, half of the frequencies were within 1.6% and nine in ten within 7%, soft ones worst, but no intensity was compared with a measurement; none of those tests was on a magnet."}, "notes": ["In our tests HSE06's electronic permittivity was 5% below the measured one in MnO, and 7 to 25% below PBEsol+U's in four oxides.", "By symmetry, the optical modes are 4Ag + 4Eg, seen in Raman spectra alone; and 5Au + 5Eu, seen in infrared spectra alone.", "Only a few kinds of bond are examined in naming a mode's motion, so it may also stretch others.", "The magnetic order has less symmetry than the atoms, and the modes are averaged over its domains, so any splitting that it causes is left out.", "The lines are at their harmonic, transverse frequencies. Stability away from Γ wasn't calculated. Intensities are areas, averaged over directions and for a mole of the formula as it's written. A relative one has the largest as 100, and is null where symmetry forbids the line. Brackets give the direction of the field that is absorbed. Only the main shares of the kinetic energy are given.", "The remaining notes are on the crystal's structure and ground state.", "In our tests on oxides, the gap in r²SCAN with a U missed measured ones by 0.5 eV on average, and was about as often too wide as too narrow.", "r²SCAN+U can choose the wrong magnetic order, or give one to a crystal that really has none."], "structure": {"cell": {"a": 4.74, "c": 15.019}, "sites": [["Fe", "3a", 0, 0, 0], ["In", "3b", 0, 0, 0.5], ["B", "6c", 0, 0, 0.2541], ["O", "18f", 0.0162, 0.2981, 0.7468]], "relaxed_in": "r²SCAN+U (U = 2.5 eV on Fe)", "starting_structure": "a calculated one, made by putting other elements into a structure from the Materials Project or the Crystallography Open Database and relaxing it with the learned potential PET-OMat"}, "values": {"infrared_active_lines": 10, "strongest_line_cm-1": 1227, "its_intensity_km_per_mol": 5933, "total_intensity_km_per_mol": 9635, "highest_polar_longitudinal_frequency_cm-1": 1391, "lines": [{"frequency_cm-1": 181, "symmetry": "Eu (⊥ c)", "relative_intensity": 3, "raman_active": false, "kinetic_energy": "In 43%, O 35%, Fe 20%"}, {"frequency_cm-1": 196, "symmetry": "Au (∥ c)", "relative_intensity": 7, "raman_active": false, "kinetic_energy": "O 57%, In 37%"}, {"frequency_cm-1": 252, "symmetry": "Eu (⊥ c)", "relative_intensity": 6, "raman_active": false, "kinetic_energy": "O 51%, Fe 40%"}, {"frequency_cm-1": 252, "symmetry": "Eg", "relative_intensity": null, "raman_active": true, "kinetic_energy": "O 87%", "motion": "shifts BO₃ groups"}, {"frequency_cm-1": 293, "symmetry": "Au (∥ c)", "relative_intensity": 1, "raman_active": false, "kinetic_energy": "Fe 72%, In 20%"}, {"frequency_cm-1": 328, "symmetry": "Ag", "relative_intensity": null, "raman_active": true, "kinetic_energy": "O 85%", "motion": "shifts BO₃ groups"}, {"frequency_cm-1": 351, "symmetry": "Eu (⊥ c)", "relative_intensity": 25, "raman_active": false, "kinetic_energy": "O 65%, Fe 20%", "motion": "stretches Fe–O"}, {"frequency_cm-1": 370, "symmetry": "Eg", "relative_intensity": null, "raman_active": true, "kinetic_energy": "O 96%", "motion": "turns BO₃ groups"}, {"frequency_cm-1": 406, "symmetry": "Au (∥ c)", "relative_intensity": 5, "raman_active": false, "kinetic_energy": "O 78%", "motion": "turns BO₃ groups"}, {"frequency_cm-1": 488, "symmetry": "Ag", "relative_intensity": null, "raman_active": true, "kinetic_energy": "O 75%, B 25%", "motion": "turns BO₃ groups"}, {"frequency_cm-1": 636, "symmetry": "Eg", "relative_intensity": null, "raman_active": true, "kinetic_energy": "O 92%", "motion": "bends BO₃ groups"}, {"frequency_cm-1": 657, "symmetry": "Eu (⊥ c)", "relative_intensity": 5, "raman_active": false, "kinetic_energy": "O 91%", "motion": "bends BO₃ groups"}, {"frequency_cm-1": 710, "symmetry": "Au (∥ c)", "relative_intensity": 11, "raman_active": false, "kinetic_energy": "B 75%, O 25%", "motion": "bends BO₃ groups"}, {"frequency_cm-1": 741, "symmetry": "Ag", "relative_intensity": null, "raman_active": true, "kinetic_energy": "B 60%, O 40%", "motion": "bends BO₃ groups"}, {"frequency_cm-1": 937, "symmetry": "Ag", "relative_intensity": null, "raman_active": true, "kinetic_energy": "O 100%", "motion": "stretches B–O symmetrically"}, {"frequency_cm-1": 943, "symmetry": "Au (∥ c)", "relative_intensity": 0, "raman_active": false, "kinetic_energy": "O 100%", "motion": "stretches B–O symmetrically"}, {"frequency_cm-1": 1227, "symmetry": "Eu (⊥ c)", "relative_intensity": 100, "raman_active": false, "kinetic_energy": "B 74%, O 26%", "motion": "stretches B–O antisymmetrically"}, {"frequency_cm-1": 1235, "symmetry": "Eg", "relative_intensity": null, "raman_active": true, "kinetic_energy": "B 76%, O 24%", "motion": "stretches B–O antisymmetrically"}]}, "ground_state": {"method": "r²SCAN+U", "program": "dft", "energy_above_hull_meV_per_atom": 3, "magnetic_order": "antiferromagnetic"}, "notes_on_the_results": {"notes": ["The Born charges, as means over directions and each element's atoms, are 3.78 for Fe, 3.64 for In, 2.33 for B and −2.01 for O. A line's dipole needn't follow from the mean Born charges, since their principal values run from 0.80 to 3.09 for B and from −2.81 to −1.13 for O."]}, "run_times": {"this_property": ["r²SCAN+U finite-difference Γ-point phonons with their ground state (20 atoms, 72 k-points, spin-polarised): 3.9 min on 16 vCPUs (AMD EPYC).", "r²SCAN+U single point with Berry-phase polarisation, 31 runs (20 atoms, 120 k-points, spin-polarised): 10 to 24 s each on 16 vCPUs (AMD EPYC), summing to 9.9 min.", "HSE06 single point (20 atoms, 24 k-points, spin-polarised): 15 s on 16 vCPUs (AMD EPYC).", "HSE06 DFPT permittivity and Born charges with their ground state (20 atoms, 24 k-points, further k-points of its own for the field's response, spin-polarised): 4.1 min on 16 vCPUs (AMD EPYC).", "Together these used 4.8 vCPU-hours."]}}